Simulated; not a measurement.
{"formula": "HfZr2Ti", "space_group": "I-4m2", "property": "orbital make-up of the electronic states", "method": {"name": "r²SCAN, with Löwdin's projections of the states", "program": "our DFT code", "known_error": "In our tests on 61 crystals, our DFT code and VASP agreed within 0.05 eV on a centre and 1 point on a share nine times in ten, but another choice of orbitals often changes a share by 10 to 60% of itself, and typically moves a centre by 0.1 eV, or by 0.3 for an early metal's d and 0.7 for a metal's p."}, "notes": ["Our DFT code projects the states on free atoms' orbitals, made orthogonal by Löwdin's method, and our own script averages over energy, so counts and shares are approximate.", "A shell's centre is the mean energy of the middle 80% of its filled states, over all its element's atoms, and its marks are the means around their 10% and 90% points. Its count includes its share of the bonds, so a formally empty shell has one too.", "Energies are from the Fermi level, and states are counted down to −17 eV. A shell may have gaps between its marks, so its centre is a mean and needn't be a level. Weight in a distant band can pull a mark far out, and the centre too.", "Densities of states are of both spins, and are converged to about 5%, except beside narrow peaks and in dips. Those at the Fermi level are averaged over about 0.1 eV, so beside a steep edge they take in its tail.", "The rest of the states lies in shells that aren't named, such as most elements' outer s, or in no orbital, as between the atoms. Most metals' empty p shells aren't projected on, so their neighbours' counts and shares take in part of that weight.", "These states are calculated without spin–orbit coupling, which would split Hf 5d."], "caution": "The crystal's structure or ground state is in some doubt; see the notes after the results.", "structure": {"cell": {"a": 4.433, "c": 8.81}, "sites": [["Hf", "2a", 0, 0, 0], ["Zr", "2b", 0, 0, 0.5], ["Zr", "2c", 0, 0.5, 0.25], ["Ti", "2d", 0, 0.5, 0.75]], "relaxed_in": "r²SCAN", "starting_structure": "a calculated one from the Alexandria database"}, "values": {"filled_shells": {"Hf 5d": {"electrons_per_atom": 3.0, "centre_eV": -1.48, "lower_mark_eV": -2.8, "upper_mark_eV": -0.3}, "Zr 4d": {"electrons_per_atom": 3.2, "centre_eV": -1.47, "lower_mark_eV": -2.9, "upper_mark_eV": -0.3}, "Ti 3d": {"electrons_per_atom": 2.7, "centre_eV": -1.15, "lower_mark_eV": -2.5, "upper_mark_eV": -0.2}}, "states_at_the_fermi_level_per_eV_per_atom": 1.33, "mean_states_per_eV_per_atom_in_ranges_from_the_fermi_level": {"−1.5 to 0 eV": 1.24, "−0.3 to 0 eV": 1.39, "0 to 0.3 eV": 1.41, "0 to 1.5 eV": 1.4}, "shares_at_the_fermi_level_percent": {"Zr 4d": 39, "Ti 3d": 27, "Hf 5d": 20, "the rest": 14}, "states_at_the_fermi_level_per_eV_per_atom_of_its_element": {"Hf 5d": 1.04, "Zr 4d": 1.05, "Ti 3d": 1.43}}, "ground_state": {"method": "r²SCAN", "program": "our DFT code", "energy_above_hull_meV_per_atom": 127, "magnetic_order": "ferromagnetic", "kind_of_order_is_decided_in_this_method": false}, "notes_on_the_results": {"notes": ["Within 1.5 eV of the Fermi level the density of states, per eV and atom and averaged over about 0.1 eV, is highest (1.62) at +0.40 eV. Within 1.5 eV of the Fermi level it is lowest (1.09) at −1.45 eV.", "The remaining notes are on the crystal's structure and ground state.", "The magnetic order is undecided, since the lowest states are too close to rank with confidence. DFT often gives a metal weak moments that the real one lacks, so this one's may not be real."]}, "run_times": {"this_property": ["Our DFT code, r²SCAN single point with density of states, 2 runs (4 atoms, 17×17×17 k-mesh for the density of states, spin-polarised): 53 s (14×14×14 k-mesh) and 59 s (9×9×9 k-mesh) on 16 vCPUs."]}}